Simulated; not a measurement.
{"formula": "Ba3ZnNb2O9", "space_group": "P-3m1", "property": "point defect", "of": {"defect": "Co on Zn's site"}, "method": {"name": "r²SCAN supercell at one k-point, searched from several starting structures in PBEsol, relaxed in VASP, given its energies by single points in our DFT code, corrected for its size, and set against HSE06's band edges", "program": "VASP 6.6.1 for the supercells' structures, with our DFT code for their energies, our DFT code for the band edges and the permittivity, and pydefect 0.10.1 for the correction", "known_error": "Twenty-nine levels of Ti to Cu, nearly all in tetrahedral semiconductors, were 0.2 eV from measured ones on average, but both in gaps of over 3.5 eV were 0.8 too high; formation energies were 0.5 eV off for Schottky and Frenkel pairs, nearly all in halides, and a like calculation of neutral oxygen vacancies was 0.8 eV off. All those tests but the oxygen vacancies' had VASP's energies for the supercells, and not our DFT code's. The cells weren't relaxed again in our DFT code, which would usually change the energies only slightly. A capture's relaxation and emission peak are more sensitive to that."}, "notes": ["Charges from +3 to −1 were calculated, in a supercell of 90 atoms whose images lie 10.0 Å apart. There, at one mean-value k-point, away from Γ, VASP relaxed 26 defect structures with PBEsol, and then, with r²SCAN, the best at each charge that the defect held. A relaxation stops, often at its first step in the second functional, once it is predicted to gain under 4 meV more in the first or 8 meV in the second, and that gain is counted. One that runs out of steps may have up to 50 meV left. The size correction (after Kumagai and Oba) uses a static permittivity of 36 to 60 by axis.", "No charge more positive than +3 was calculated, though it may reach one, so a level may be missing, and the formation energy too high. Only the nearest neighbours are listed, so longer bonds may be left out. In such a compound of Nb, HSE06's gap may be too wide as well as too narrow, and the levels' depths err with it. The edges' error also passes into the formation energies of charged states, and of those with a shallow or localised carrier.", "The remaining notes are on the crystal's structure and ground state.", "In a wide-gap oxide of Ti, V, Nb, Ta, Mo or W, the gap in r²SCAN is typically 0 to 15% below the measured edge of absorption, by our tests."], "structure": {"cell": {"a": 5.789, "c": 7.11}, "sites": [["Ba", "1a", 0, 0, 0], ["Ba", "2d", "1/3", "2/3", 0.3352], ["Zn", "1b", 0, 0, 0.5], ["Nb", "2d", "1/3", "2/3", 0.8227], ["O", "3e", 0.5, 0, 0], ["O", "6i", 0.1722, 0.8278, 0.6757]], "relaxed_in": "r²SCAN", "starting_structure": "a calculated one from the Materials Project"}, "values": {"host_band_gap_eV": 4.35, "stable_charges": [3, 2, 1, 0, -1], "further_charges_may_be_stable": true, "transition_levels": [{"charges": "+3/+2", "above_valence_band_eV": 1.18, "below_conduction_band_eV": 3.18}, {"charges": "+2/+1", "above_valence_band_eV": 1.44, "below_conduction_band_eV": 2.91}, {"charges": "+1/0", "above_valence_band_eV": 1.99, "below_conduction_band_eV": 2.36}, {"charges": "0/-1", "above_valence_band_eV": 3.64, "below_conduction_band_eV": 0.71}], "formation_energy_with_fermi_level_at_valence_band_top_eV": {"+3": -4.61, "+2": -3.44, "+1": -1.99, "0": 0.0, "-1": 3.64}, "formation_energy_with_fermi_level_in_mid_gap_eV": 0.0, "growth_for_these_energies": {"favours_the_defect": "most", "chemical_potentials_from_elements_at_0_K_eV": {"Co": -0.88, "Zn": -1.75}, "in_equilibrium_with": ["solid Ba₃CoNb₂O₉ from the Materials Project"]}, "unpaired_electrons": {"+3": 2, "+2": null, "+1": null, "0": 3, "-1": 2}, "capture_of_a_carrier": {"charge_before": 1, "captures": "electron", "zero_phonon_line_eV": 2.36, "relaxation_energy_eV": 0.86, "mean_phonon_energy_meV": 67, "huang_rhys_factor": 12.8, "classical_barrier_to_nonradiative_capture_eV": 0.65, "emission_peak_if_radiative_eV": 1.5, "emission_width_at_300_K_eV": 0.61}}, "ground_state": {"method": "r²SCAN", "program": "our DFT code", "energy_above_hull_meV_per_atom": 0, "magnetic_order": "none"}, "notes_on_the_results": {"notes": ["Aligned by the mean electrostatic potential, HSE06's valence-band top lies 0.75 eV below r²SCAN's, and its conduction-band bottom 0.31 eV above r²SCAN's, whose gap is 3.29 eV with the supercell's settings. Unless it is said below, a deep level stays put while those edges move, so its depth changes by that edge's shift.", "The formation energies and levels are from single points in our DFT code with r²SCAN, at the same k-point, on the structures that VASP relaxed: the perfect cell's and the defect's at charges of +3, +2, +1, 0 and −1. The elements' energies are our DFT code's too, as the chemical potentials are. The structures, the spins, the orbitals that decide which states count and the relaxation that follows a capture are VASP's. So are r²SCAN's own gap and band edges above, and the energy by which the perfect crystal traps a carrier, which therefore compares only roughly with the energies here.", "At a charge of +1, with four unpaired electrons and 77% of the atoms' spin on one Co, it has 6 O at 1.94 to 2.10 Å, where Zn had 6 O at 2.13 Å. At a charge of 0, with three unpaired electrons and 89% of the atoms' spin on one Co, it has 6 O at 2.08 to 2.13 Å, where Zn had 6 O at 2.13 Å. At a charge of +2, with three unpaired electrons and 77% of the atoms' spin on one Co, it has 6 O at 1.76 to 2.10 Å, where Zn had 6 O at 2.13 Å. At a charge of +3, with two unpaired electrons and 58% of the atoms' spin on one Co, it has 6 O at 1.77 to 2.00 Å, where Zn had 6 O at 2.13 Å. At a charge of −1, with two unpaired electrons and 76% of the atoms' spin on one Co, it has 6 O at 2.11 Å, where Zn had 6 O at 2.13 Å.", "At a charge of +1 the defect can capture an electron from the conduction-band bottom, which frees 2.36 eV. The atoms then move, by 1.7 amu^½ Å in mass-weighted distance, and give 0.86 eV to phonons, so the emission peaks at 1.50 eV. Of that relaxation, 0.28 eV is the correction for the cell's size, mostly for the ions' polarisation beyond it. The motion and its forces are only those within the cell. By the forces that set off that motion, the phonons' mean energy is 67 meV, and so the Huang–Rhys factor is 13. That makes the band 0.57 eV wide at half its height in the cold, and 0.61 eV at 300 K. The two states' parabolas cross 0.65 eV up, which is the classical barrier to capture without light. Any error in HSE06's gap passes into these energies. Stiff modes rule the phonons' mean energy, so the Huang–Rhys factor is a lower bound. This isn't the light of a transition within Co's own d or f shells, which wasn't calculated. The electron is taken from its band's edge, though by this method it first traps itself in this crystal, by 0.17 eV, which would lower the zero-phonon line by as much. In our tests in GaN, this method's emission peaks were 0.15 to 0.9 eV too low.", "Where Co has a partly filled d or f shell, its levels are less sure, since r²SCAN misplaces such a shell. The spin isn't settled, since with one unpaired electron the charge of +2 lies only about 0.07 eV higher than with three; and with no unpaired electrons the charge of +1 lies only about 0.07 eV higher than with four.", "O₂ is taken as no richer than at 1000 K and 1 bar, and all else is at 0 K. With the Fermi level less than 1.99 eV above the valence-band top, or less than 0.71 eV below the conduction-band bottom, its energy is below zero, so it would form until it had pushed the Fermi level back."]}, "run_times": {"this_property": ["Our DFT code, r²SCAN single point (15 atoms, 4×4×4 k-mesh): 7 s on 4 vCPUs (AMD EPYC).", "Our DFT code, HSE06 single point with band energies (15 atoms, 36 k-points, bands at 2 k-points): 39 s on 16 vCPUs (AMD EPYC).", "Our DFT code, r²SCAN single point with band energies (15 atoms, 100 k-points, bands at 4 k-points): 12 s on 4 vCPUs (AMD EPYC).", "Our DFT code, r²SCAN DFPT Γ-point phonons, permittivity and Born charges with their ground state (15 atoms, 4×4×4 k-mesh, further k-points of its own for the field's response): 24 s on 16 vCPUs (AMD EPYC).", "pydefect, finite-size charge corrections, 32 runs: 2 to 3 s each on 4 vCPUs, summing to 86 s.", "Our DFT code, r²SCAN single point, 6 runs (90 atoms, 1 k-point): from 92 s to 4.0 min (spin-polarised) on 4 vCPUs (Intel Xeon), summing to 14 min.", "Its runs, timed or not, include those on the perfect crystal, and any on an element, but not those behind its hull of competing phases."]}}